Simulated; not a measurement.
{"formula": "MnSn2", "space_group": "Fddd", "property": "altermagnetism and spin splitting", "method": {"name": "r²SCAN", "program": "The DFT code and BoltzTraP2 26.3.1", "known_error": "Its classing of a given order agreed with a second analysis for all 137 antiferromagnets in our tests, and r²SCAN overstated the largest splitting by 40% in the one metal that we set against photoemission (Yang et al., arXiv:2405.12575)."}, "notes": ["The remaining notes are on the crystal's structure and ground state.", "r²SCAN puts grey tin, the reference for Sn, about 0.1 eV per atom too far below white tin, the metal (against the real difference in Mehl et al., arXiv:2010.07168). So a metal's formation energy can be about 0.1 eV too high for each Sn atom, as our fit to measured intermetallics also finds, with a wide scatter. That changes its energy above the hull only where elemental Sn is a competing phase.", "r²SCAN can give a metal moments that are too large, or that the real one lacks, and can choose the wrong order.", "r²SCAN's large moments on Mn made several metals' volumes over 5% too large in our tests."], "caution": "The crystal's structure or ground state is in some doubt; see the notes after the results.", "structure": {"origin_choice": 2, "cell": {"a": 5.565, "b": 9.705, "c": 18.567}, "sites": [["Mn", "16g", 0.125, 0.125, 0.2524], ["Sn", "16f", 0.125, 0.2903, 0.125], ["Sn", "16g", 0.125, 0.125, 0.5419]], "relaxed_in": "r²SCAN", "starting_structure": "a calculated one from the Alexandria database"}, "values": {"is_altermagnet": true, "largest_spin_moment_within_a_sphere_μB": 3.48, "wave_type": "d", "mean_splitting_in_the_top_1_eV_of_filled_states_eV": 0.145, "mean_splitting_in_the_bottom_1_eV_of_empty_states_eV": 0.13, "largest_splitting_in_those_filled_states_eV": 0.923, "largest_spin_polarisation_of_a_current_percent": null, "is_clearly_below_other_sorts_of_order": null, "best_other_order_less_best_altermagnet_meV_per_magnetic_atom": 51}, "measured": ["Measured on MnSn2 (I4/mcm): ordered moment 2.33 μB (for Mn, neutron diffraction).", "Measured on MnSn2 (tetragonal, I4/mcm): ordered moment 2.33 μB (for Mn, 4.2 K)."], "ground_state": {"method": "r²SCAN", "program": "dft", "energy_above_hull_meV_per_atom": 56, "magnetic_order": "antiferromagnetic"}, "notes_on_the_results": {"notes": ["In the calculated order, spins are parallel out to 2.80 Å, and opposed in all of the Mn–Mn pairs at 4.73 Å and in none at 4.83 Å. The real crystal's pattern can be another.", "It is an altermagnet, of d-wave type. No translation or inversion takes one spin's atoms to the other's, but a twofold rotation does. So the two spins' bands are split, with a sign that changes across two surfaces through Γ. Of the orders that were searched, the best that isn't an altermagnet lies 51 meV per Mn higher. That compares the best order of each sort on the structure and k-points of the search's rougher runs, and so leaves out what each gains by relaxing. An order that alternates from cell to cell is no altermagnet. For each of the 4 distinct ways to double the cell, the one that is most like this order was also run, with no atom moved from this order's own relaxed structure. The lowest of those, which alternates across the (001) planes, lies 55 meV per Mn higher. The energy that is given for the best other order counts the lowest of the doubled cells too.", "The splittings leave out spin–orbit coupling, and are between each band and the same band of the other spin at its k-point. A mean splitting is over a mesh of 251 k-points that is skewed to keep off the planes where symmetry allows no splitting. The largest splitting found in the top 1 eV of the filled states is 0.92 eV, between −1.81 and −0.88 eV from the Fermi level, at a point near k = (0.43, 0.43, 0.43). Bands are paired in order of energy, which understates a splitting where they cross. By BoltzTraP2, at 300 K and with one relaxation time for both spins, a current is polarised by 5% at most, which is less than the k-mesh resolves. Here k is in the reciprocal axes of the conventional cell.", "The remaining notes are on the crystal's structure and ground state.", "Another structure of this formula, a measured one (COD 2207460) in space group I4/mcm, lies 6 meV per atom below the crystal."]}, "run_times": {"this_property": ["r²SCAN single point with band energies (12 atoms, 375 k-points, bands at 125 k-points, spin-polarised): 34 s on 16 vCPUs (AMD EPYC).", "BoltzTraP2, band interpolation and Boltzmann transport for one spin (12 atoms, 8 bands, 296 irreducible k-points): 3 s on 16 vCPUs (AMD EPYC).", "r²SCAN single point, 5 runs (spin-polarised): from 18 s (12 atoms, 160 k-points) to 33 s (24 atoms, 80 k-points) on 16 vCPUs (AMD EPYC), summing to 2.1 min.", "Together these used 44 vCPU-minutes."]}}